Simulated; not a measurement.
{"formula": "RbGd2CuS4", "space_group": "Cmcm", "property": "infrared spectrum", "method": {"name": "r²SCAN, from the harmonic vibrations at Γ and the Born charges, with those charges from Berry phases, and with the electronic permittivity in PBEsol", "program": "dft", "known_error": "In our tests of r²SCAN on 200 measured infrared and Raman lines of 41 crystals, half of the frequencies were within 1.6% and nine in ten within 7%, soft ones worst, but no intensity was compared with a measurement; none of those tests was on a magnet."}, "notes": ["By symmetry, the optical modes are 7Ag + 5B1g + 2B2g + 7B3g, seen in Raman spectra alone; 8B1u + 8B2u + 5B3u, seen in infrared spectra alone; and 3Au, seen in neither.", "Only a few kinds of bond are examined in naming a mode's motion, so it may also stretch others.", "The lines are at their harmonic, transverse frequencies. Stability away from Γ wasn't calculated. Intensities are areas, averaged over directions and for a mole of the formula as it's written. A relative one has the largest as 100, and is null where symmetry forbids the line. Brackets give the direction of the field that is absorbed. Only the main shares of the kinetic energy are given.", "The remaining notes are on the crystal's structure and ground state.", "The gap in r²SCAN is typically 20 to 30% too narrow, by our tests.", "r²SCAN can choose the wrong magnetic order, or give one to a crystal that really has none."], "caution": "Some of these results are doubtful; see the notes after them.", "values": {"infrared_active_lines": 21, "strongest_line_cm-1": 178, "its_intensity_km_per_mol": 920, "total_intensity_km_per_mol": 3003, "highest_polar_longitudinal_frequency_cm-1": 325, "lines": [{"frequency_cm-1": 40, "symmetry": "B1u (∥ c)", "relative_intensity": 0, "raman_active": false, "kinetic_energy": "Gd 65%, S 21%"}, {"frequency_cm-1": 48, "symmetry": "Au", "relative_intensity": null, "raman_active": false, "kinetic_energy": "Gd 83%, S 17%"}, {"frequency_cm-1": 58, "symmetry": "B1g", "relative_intensity": null, "raman_active": true, "kinetic_energy": "Rb 34%, Gd 27%, Cu 26%"}, {"frequency_cm-1": 70, "symmetry": "Ag", "relative_intensity": null, "raman_active": true, "kinetic_energy": "Rb 52%, Cu 27%"}, {"frequency_cm-1": 72, "symmetry": "B3g", "relative_intensity": null, "raman_active": true, "kinetic_energy": "Rb 86%"}, {"frequency_cm-1": 76, "symmetry": "B2g", "relative_intensity": null, "raman_active": true, "kinetic_energy": "Gd 95%"}, {"frequency_cm-1": 76, "symmetry": "B3u (∥ a)", "relative_intensity": 1, "raman_active": false, "kinetic_energy": "Cu 36%, Gd 29%, Rb 27%"}, {"frequency_cm-1": 80, "symmetry": "B1g", "relative_intensity": null, "raman_active": true, "kinetic_energy": "Gd 65%, Cu 23%"}, {"frequency_cm-1": 81, "symmetry": "B1u (∥ c)", "relative_intensity": 2, "raman_active": false, "kinetic_energy": "Rb 70%, Gd 22%"}, {"frequency_cm-1": 87, "symmetry": "B2u (∥ b)", "relative_intensity": 0, "raman_active": false, "kinetic_energy": "Gd 39%, Cu 31%, Rb 16%"}, {"frequency_cm-1": 88, "symmetry": "B3g", "relative_intensity": null, "raman_active": true, "kinetic_energy": "Gd 81%"}, {"frequency_cm-1": 91, "symmetry": "B3u (∥ a)", "relative_intensity": 0, "raman_active": false, "kinetic_energy": "Rb 57%, Cu 40%"}, {"frequency_cm-1": 91, "symmetry": "B1g", "relative_intensity": null, "raman_active": true, "kinetic_energy": "Rb 57%, Cu 37%"}, {"frequency_cm-1": 98, "symmetry": "B2u (∥ b)", "relative_intensity": 0, "raman_active": false, "kinetic_energy": "Gd 47%, S 30%, Rb 23%"}, {"frequency_cm-1": 106, "symmetry": "Ag", "relative_intensity": null, "raman_active": true, "kinetic_energy": "Cu 42%, Gd 41%"}, {"frequency_cm-1": 116, "symmetry": "B2u (∥ b)", "relative_intensity": 3, "raman_active": false, "kinetic_energy": "Rb 45%, Cu 36%"}, {"frequency_cm-1": 118, "symmetry": "B3g", "relative_intensity": null, "raman_active": true, "kinetic_energy": "Cu 88%"}, {"frequency_cm-1": 122, "symmetry": "Ag", "relative_intensity": null, "raman_active": true, "kinetic_energy": "Gd 67%, Cu 17%"}, {"frequency_cm-1": 123, "symmetry": "B1u (∥ c)", "relative_intensity": 4, "raman_active": false, "kinetic_energy": "Cu 72%, Gd 16%"}, {"frequency_cm-1": 127, "symmetry": "B1u (∥ c)", "relative_intensity": 10, "raman_active": false, "kinetic_energy": "S 80%, Gd 17%"}, {"frequency_cm-1": 130, "symmetry": "B3g", "relative_intensity": null, "raman_active": true, "kinetic_energy": "Gd 82%"}, {"frequency_cm-1": 135, "symmetry": "Ag", "relative_intensity": null, "raman_active": true, "kinetic_energy": "Gd 69%, Rb 21%"}, {"frequency_cm-1": 135, "symmetry": "B2u (∥ b)", "relative_intensity": 6, "raman_active": false, "kinetic_energy": "S 67%, Gd 26%"}, {"frequency_cm-1": 178, "symmetry": "B3u (∥ a)", "relative_intensity": 100, "raman_active": false, "kinetic_energy": "S 84%"}, {"frequency_cm-1": 178, "symmetry": "Au", "relative_intensity": null, "raman_active": false, "kinetic_energy": "S 87%"}, {"frequency_cm-1": 210, "symmetry": "B1u (∥ c)", "relative_intensity": 25, "raman_active": false, "kinetic_energy": "S 80%, Gd 20%"}, {"frequency_cm-1": 213, "symmetry": "B2u (∥ b)", "relative_intensity": 78, "raman_active": false, "kinetic_energy": "S 78%"}, {"frequency_cm-1": 216, "symmetry": "B3u (∥ a)", "relative_intensity": 14, "raman_active": false, "kinetic_energy": "S 94%"}, {"frequency_cm-1": 218, "symmetry": "B1g", "relative_intensity": null, "raman_active": true, "kinetic_energy": "S 90%"}, {"frequency_cm-1": 218, "symmetry": "Au", "relative_intensity": null, "raman_active": false, "kinetic_energy": "S 97%"}, {"frequency_cm-1": 223, "symmetry": "B2g", "relative_intensity": null, "raman_active": true, "kinetic_energy": "S 95%"}, {"frequency_cm-1": 235, "symmetry": "Ag", "relative_intensity": null, "raman_active": true, "kinetic_energy": "S 79%", "motion": "stretches Cu–S"}, {"frequency_cm-1": 236, "symmetry": "B3g", "relative_intensity": null, "raman_active": true, "kinetic_energy": "S 85%"}, {"frequency_cm-1": 236, "symmetry": "B1u (∥ c)", "relative_intensity": 71, "raman_active": false, "kinetic_energy": "S 83%", "motion": "stretches Cu–S"}, {"frequency_cm-1": 247, "symmetry": "B3u (∥ a)", "relative_intensity": 0, "raman_active": false, "kinetic_energy": "S 89%", "motion": "stretches Cu–S"}, {"frequency_cm-1": 248, "symmetry": "B2u (∥ b)", "relative_intensity": 3, "raman_active": false, "kinetic_energy": "S 86%"}, {"frequency_cm-1": 249, "symmetry": "B1u (∥ c)", "relative_intensity": 5, "raman_active": false, "kinetic_energy": "S 100%"}, {"frequency_cm-1": 249, "symmetry": "B1g", "relative_intensity": null, "raman_active": true, "kinetic_energy": "S 89%", "motion": "stretches Cu–S"}, {"frequency_cm-1": 252, "symmetry": "Ag", "relative_intensity": null, "raman_active": true, "kinetic_energy": "S 91%"}, {"frequency_cm-1": 265, "symmetry": "B2u (∥ b)", "relative_intensity": 0, "raman_active": false, "kinetic_energy": "S 96%"}, {"frequency_cm-1": 295, "symmetry": "B3g", "relative_intensity": null, "raman_active": true, "kinetic_energy": "S 94%", "motion": "stretches Cu–S"}, {"frequency_cm-1": 306, "symmetry": "B3g", "relative_intensity": null, "raman_active": true, "kinetic_energy": "S 93%"}, {"frequency_cm-1": 308, "symmetry": "Ag", "relative_intensity": null, "raman_active": true, "kinetic_energy": "S 99%", "motion": "stretches Cu–S"}, {"frequency_cm-1": 321, "symmetry": "B1u (∥ c)", "relative_intensity": 0, "raman_active": false, "kinetic_energy": "S 98%"}, {"frequency_cm-1": 322, "symmetry": "B2u (∥ b)", "relative_intensity": 2, "raman_active": false, "kinetic_energy": "S 94%", "motion": "stretches Cu–S"}]}, "structure": {"cell": {"a": 4.009, "b": 13.836, "c": 13.821}, "sites": [["Rb", "4c", 0, 0.1062, 0.25], ["Gd", "8f", 0, 0.3656, 0.0613], ["Cu", "4c", 0, 0.8339, 0.25], ["S", "4a", 0, 0, 0], ["S", "4c", 0, 0.423, 0.25], ["S", "8f", 0, 0.2601, 0.6103]], "relaxed_in": "r²SCAN", "starting_structure": "a measured one from the Crystallography Open Database"}, "ground_state": {"method": "r²SCAN", "program": "dft", "energy_above_hull_meV_per_atom": 0, "magnetic_order": "antiferromagnetic"}, "notes_on_the_results": {"notes": ["HSE06 gave no electronic permittivity. The response to a field didn't converge with the k-points of our usual mesh, and no finer one was run. So PBEsol stood in for HSE06. In our tests PBEsol+U's value was 8 to 34% above HSE06's in seven magnets, and 81% in one with a narrow gap, so it doesn't compare well with another crystal's in HSE06.", "The Born charges, as means over directions and each element's atoms, are 1.25 for Rb, 4.00 for Gd, 0.35 for Cu and −2.40 for S. A line's dipole needn't follow from the mean Born charges, since their principal values run from −3.58 to −1.26 for S."]}, "run_times": {"this_property": ["r²SCAN finite-difference Γ-point phonons with their ground state (16 atoms, 80 k-points, spin-polarised): 12 min on 16 vCPUs (AMD EPYC).", "r²SCAN single point with Berry-phase polarisation, 20 runs (16 atoms, 243 k-points, spin-polarised): 44 s to 1.7 min each on 16 vCPUs (AMD EPYC), summing to 24 min.", "HSE06 single point (16 atoms, 24 k-points, spin-polarised): 80 s on 16 vCPUs (AMD EPYC).", "HSE06 DFPT permittivity and Born charges with their ground state (16 atoms, 24 k-points, spin-polarised): 44 min on 32 vCPUs (AMD EPYC).", "PBEsol single point, 2 runs (16 atoms, spin-polarised): 26 s (24 k-points) and 48 s (96 k-points) on 4 vCPUs (AMD EPYC).", "PBEsol single point with band energies, 3 runs (16 atoms, 96 k-points, spin-polarised): from 21 s (bands at 9 k-points) to 29 s (bands at 24 k-points) on 16 vCPUs (AMD EPYC), summing to 79 s.", "PBEsol DFPT permittivity and Born charges with their ground state (16 atoms, 80 k-points, further k-points of its own for the field's response, spin-polarised): 2.3 min on 16 vCPUs (AMD EPYC).", "Together these used 34 vCPU-hours."]}}